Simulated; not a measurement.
{"step": "WO2Cl2* → WOCl2* + O*", "covered_by": "H*, 9 in the cell, or 7.2 a nm²", "face": "tetragonal WSi₂(112)", "about": "Part of a network of reactions for the thermal atomic layer deposition of WSi2 on itself. The slab was cut from the crystal at rev-vdW-DF2's lattice (a = 3.226, c = 7.858 Å), and is 8.4 Å thick, with its lowest 57% of atoms held and Si outermost. In rev-vdW-DF2 it had the lowest surface energy of 19 endings of 9 low-index faces that aren't polar, each in its smallest cell, at chemical potentials midway between those of the film's equilibria with its two neighbouring solids. In rev-vdW-DF2's tests of this slab with Cl, CO and an adatom, a finer k-mesh than the energies' moved an energy of adsorption by up to 0.005 eV (0.3%), a wider cell (where the site was the same) by 0.04 eV (2.4%), and more held layers by 0.09 eV (5.5%), where the percentages are of those energies' mean size. Its outer atoms shift off their symmetric places, in patterns that lie within 0.02 eV a cell of one another. The film is taken to be this form of the crystal, though it may grow in another, or be amorphous.", "method": "Plane-wave PAW DFT in our DFT code. rev-vdW-DF2 made the structures and vibrations, from starts that learned potentials proposed, and r²SCAN+rVV10, optB88-vdW and RPBE are single points on those structures. optB88-vdW is close kin to rev-vdW-DF2, so their agreement shows little. RPBE has no dispersion, so it binds large fragments too weakly, to the slab and to each other. A star marks what is adsorbed. Energies are electronic, with no zero-point energy unless they say so. PET-MAD ran with D3 dispersion. The slab is W24Si60, with its lowest 48 atoms held, in a cell of 1.24 nm² by 25 Å, with a dipole correction. Its k-mesh is 2×2 shifted for structures and 3×3 for energies, which are extrapolated from a Gaussian smearing of 0.2 eV. Each energy had a search for lower electronic states. rev-vdW-DF2's also tested for a magnet, and the other methods have spin only where it found one. In a bond or a structure the slab's atoms are marked (s) and the layer's (l), and z is from the slab's highest atom under the layer alone. Atoms count as bonded within 1.22 times the sum of their covalent radii plus 0.1 Å, and hollows of different stacking aren't told apart. Wavenumbers are with the slab held still, so by the reduced mass the stretch of a bond to one of its atoms is too low, by up to about half where that atom is much the lighter. The layer is held still too, so the stretch of a heavy atom's bond to one of its light atoms can be several times too low. The layer's copies are spectators, and whatever the equation names is added to them. Every structure has that same count, which stay whole on the slab but are arranged anew, and its energy is taken against the layer alone, as its own search arranged it, which needn't be the lowest way. What is added can squeeze the spectators into the rest of a small cell, which can cost more than on a wide face at this coverage. Only a metal atom that is added, bare or in a complex, may bond to spectators, and not if one of its ligands is their like. Any other bond to one counts as another species, and so as another step. Whether such a layer would form, or last at a process's temperature, isn't tested here. Each reactant and product is at its lowest found, in a cell of its own with the whole layer. But WO2Cl2* was sought by landing the free molecule, so a lower form may lie behind a barrier. A path may pass through such a form, and the values still count from the given one.", "the_layer_alone_in_rev-vdW-DF2": {"copies_by_their_bonds": {"H to 1 Si": 6, "H to 1 W": 3}}, "search": "The learned potential PET-MAD began 18 scans and 40 guesses with the bonds half made, tried tops in 64 further arrangements of the spectators, and refined the lowest. DFT tried 2 of its lowest paths, and a lower one may exist. Moves between sites, of the spectators too, are taken to be faster than the step.", "known_errors": ["Against 15 barriers of small molecules on Ru, Rh, Ir and NiAl, derived from measurements (three are those of functionals that match molecular beams, one of them RPBE), the mean absolute error was 0.41 eV (46% of the mean size) in rev-vdW-DF2, 0.50 (55%) in r²SCAN+rVV10, 0.35 (39%) in optB88-vdW and 0.16 (18%) in RPBE. On average rev-vdW-DF2 put the 7 from the gas 0.56 eV (77%) too low, the 5 splittings on the surface 0.29 eV (31%) too low and the 3 recombinations 0.28 eV (22%) too high. In rev-vdW-DF2, 29 differences between them of over 0.2 eV (0.87 on average) were 58% off, and 86% had the right sign. So rev-vdW-DF2 missed our pass mark (0.2 eV and 25%, with differences under 50% off and 85% right in sign). RPBE met it. Trends between faces are barely tested. No measured case had a halogen, a precursor or a large ligand, or was on Mo or a silicide.", "In all 26 whole reactions that were checked against tabulated enthalpies (of metal halides, carbonyls and RuO₄), all four methods put the way from the gaseous precursor to the film too far uphill, by a mean 1.6 to 1.9 eV a molecule (47% to 57% of the mean size). Their spread doesn't show this error, and how it's shared among the steps is unknown.", "That check is of clean faces. Among spectators only two values were checked, water's binding among O on Ru and CO's barrier to burning among O on Rh (with 0.44 of a layer, against the measured 0.5), and the mean absolute error was 0.18 eV (20% of the mean size) in rev-vdW-DF2, 0.33 (37%) in r²SCAN+rVV10, 0.18 (21%) in optB88-vdW and 0.27 (30%) in RPBE. These are too few for a pass.", "A lower arrangement may exist. A fragment that is no step's reactant has seldom had such a start.", "Of 161 random states and tops on covered faces, a search twice as long from another seed found one lower by over 0.1 eV for 29 (18%), by 1.12 eV at most, and only a higher one for 25. It found one for 1 of the 2 that had none.", "In 14 random cases with no spin in the narrower cells, VASP's r²SCAN+rVV10 gave the saddles' heights over their two ends within 0.008 eV of this program's on average (1.0% of their mean size), and 0.04 eV at worst."], "outcome": "The top is a saddle that was converged on DFT's forces, with a negative curvature along its mode. DFT relaxations from its two sides gave the structures before and after it. Those could stop at 0.05 eV/Å, so either may be a shelf and no true minimum.", "top_above_the_reactants_eV": {"covered": {"rev-vdW-DF2": 0.97, "r²SCAN+rVV10": 1.0, "optB88-vdW": 0.88, "RPBE": 0.97, "range": "0.12 eV, 13% of their mean size (0.12 eV without RPBE)"}, "clean": {"rev-vdW-DF2": 1.09, "r²SCAN+rVV10": 1.17, "optB88-vdW": 1.03, "RPBE": 1.17}}, "top_above_the_free_molecule_eV": {"covered": {"rev-vdW-DF2": -1.72, "r²SCAN+rVV10": -2.14, "optB88-vdW": -1.74, "RPBE": -0.04, "range": "2.10 eV, 149% of their mean size (0.42 eV without RPBE)", "signs": "agree"}, "clean": {"rev-vdW-DF2": -1.85, "r²SCAN+rVV10": -2.16, "optB88-vdW": -1.95, "RPBE": -0.28}}, "rise_of_the_top_from_the_clean_face_eV": {"rev-vdW-DF2": 0.13, "r²SCAN+rVV10": 0.02, "optB88-vdW": 0.2, "RPBE": 0.24, "range": "0.22 eV, 149% of their mean size (0.18 eV without RPBE)", "signs": "too near zero to tell"}, "entrance": "PET-MAD pressed the molecule through the layer onto the slab and lifted it off in several ways, and DFT relaxed only the highest point of the lowest one or two, with the height of its centre held and springs that keep its bonds from stretching far, which can raise it. A point whose layer then moved by over 0.8 Å is passed over, so the easiest way in may be lower. It lay 1.8 Å from the slab, and at -0.21 eV against the free molecule in rev-vdW-DF2. So no clear barrier over the gas was seen, but the potential may hide one further in. In rev-vdW-DF2 it takes 0.9 eV/Å to hold it there, so it's on a steep slope, and the top lies elsewhere. The layer moved by up to 0.6 Å in that relaxation, so a point further in may lie higher.", "rates": {"about": "By transition-state theory, at kT/h over the highest in free energy of the top and the two sides, with no tunnelling, diffusion or count of equivalent paths. Where two fragments meet, a constant is per site, and is to be multiplied by both coverages. The adsorbate's atoms vibrate harmonically on a rigid slab, with imaginary modes and those under 50 cm⁻¹ raised to that, which understates the entropy of what is loosely bound. They leave out the layer's own vibrations and the entropy of its arrangements. The products apart have no energy here, so no rise to them is counted.", "°C": [200, 300, 400], "forward": {"rev-vdW-DF2_zero_point_change_to_the_top_eV": -0.01, "rev-vdW-DF2_prefactor_over_the_top_at_300_°C_per_s": "2.4e+12", "log10_rate_constant_per_s": {"rev-vdW-DF2": [2.0, 3.9, 5.1], "r²SCAN+rVV10": [1.8, 3.7, 5.0], "optB88-vdW": [3.0, 4.7, 5.8], "RPBE": [2.0, 3.9, 5.1], "range": [1.2, 1.0, 0.8], "range_without_RPBE": [1.2, 1.0, 0.8]}}, "from_the_gas": {"about": "Of an ideal gas that is trapped at every collision, and then either leaves or takes this step, on 15 sites a nm². It assumes a free way to where the path begins, which may be a ready hole in the layer, so the real chance may be orders of magnitude lower.", "collisions_per_site_and_s_at_10_Pa": [4800.0, 4300.0, 4000.0], "log10_chance_per_collision_if_the_way_in_is_free": {"rev-vdW-DF2": [0.0, 0.0, 0.0], "r²SCAN+rVV10": [0.0, 0.0, 0.0], "optB88-vdW": [0.0, 0.0, 0.0], "RPBE": [-6.3, -6.2, -6.1], "range": [6.3, 6.2, 6.1], "range_without_RPBE": [0.0, 0.0, 0.0]}}}, "in_rev-vdW-DF2": {"apart": {"WO2Cl2*": "W to 3 Si and 1 W; O to 1 Si (×2)"}, "along_the_path": {"before": {"eV_against_the_top_on_the_structures_mesh": -0.14, "parting_W1–O5_Å": 2.27, "bonded": "W to 2 Si and 1 W; O to 1 Si; O to 2 Si"}, "top": {"eV_against_the_top_on_the_structures_mesh": 0.0, "parting_W1–O5_Å": 2.97, "bonded": "W to 2 Si and 1 W; O to 1 Si; O to 2 Si"}, "after": {"eV_against_the_top_on_the_structures_mesh": -0.23, "parting_W1–O5_Å": 3.65, "bonded": "W to 3 Si and 1 W; O to 1 Si; O to 2 Si; W to a spectator's H"}}, "at_the_top": {"bonds_to_the_slab_Å": {"W1–W(s)": [2.59], "W1–Si(s)": [2.63, 3.02], "O4–Si(s)": [1.72], "O5–Si(s)": [1.7, 1.75]}, "own_bonds_Å": {"W1–Cl2": 2.28, "W1–Cl3": 2.3, "W1–O4": 1.85}, "bader_charge_e": -2.25, "bader_charges_e": {"W1": 1.55, "Cl2": -0.47, "Cl3": -0.5, "O4": -1.22, "O5": -1.61}, "work_function_eV": {"the_layer_alone": 4.82, "with_it": 4.84}, "wavenumbers_cm-1": "11i 64 86 99 105 131 148 251 252 353 361 528 532 601 694", "to_the_nearest_spectators_Å": ["O5–H(l) 2.56", "W1–H(l) 2.86", "O4–H(l) 2.87"], "structure_Å": "W1 0.00 0.00 1.32; Cl2 1.80 -0.76 2.50; Cl3 -0.67 1.84 2.51; O4 -0.85 -1.63 1.49; O5 -2.85 0.08 0.50; W(s) 0.65 -0.07 -1.18; Si(s) -0.17 2.31 -0.62; Si(s) -0.64 -2.09 -0.15; Si(s) -3.49 -1.07 -0.59; Si(s) -3.93 1.41 0.14; H(l) -4.44 1.83 1.48; H(l) 2.36 1.61 1.45; H(l) -2.73 -3.53 0.44"}}, "doubts": ["Some of these results are doubtful; see the notes after them."], "notes_on_the_results": {"doubts": ["On PET-MAD 13 of 112 starts of WO2Cl2* on the clean face broke up, so it may split as it lands. Its state is only the lowest that stayed whole."]}, "run_times": ["a search for a fragment's layers with the learned potential PET-MAD (113 atoms): 2,451 s on 16 vCPUs (AMD EPYC).", "anneals by molecular dynamics, and relaxations with a learned potential, and not DFT (93 atoms): 118 s on one shared H100.", "relaxations with a learned potential, and not DFT (93 atoms): 2 s on one shared H100.", "rev-vdW-DF2 relaxation of a slab in our DFT code, 5 runs (93 atoms): 58 to 246 s each on 16 vCPUs (AMD EPYC, Intel Xeon).", "rev-vdW-DF2 single point on a slab in our DFT code, with a search for lower electronic states, 4 runs (93 to 98 atoms): 22 to 226 s each on 16 vCPUs (AMD EPYC).", "a search for a fragment's poses with the learned potential PET-MAD (89 atoms): 1,208 s on 16 vCPUs (AMD EPYC).", "a search for a step's saddles with the learned potential PET-MAD, 2 runs (89 to 98 atoms): 738 to 1,899 s each on 16 vCPUs (AMD EPYC).", "a search for a fragment's poses among spectators with the learned potential PET-MAD (98 atoms): 966 s on 16 vCPUs (Intel Xeon).", "rev-vdW-DF2 search for a saddle and its ends in our DFT code, with the learned potential PET-MAD choosing the steps (98 atoms): 1,255 s on 16 vCPUs (Intel Xeon).", "r²SCAN+rVV10 single point on a slab in our DFT code, with a search for lower electronic states, 2 runs (93 to 98 atoms): 100 to 388 s each on 16 vCPUs (AMD EPYC, Intel Xeon).", "optB88-vdW single point on a slab in our DFT code, with a search for lower electronic states, 2 runs (93 to 98 atoms): 29 to 30 s each on 16 vCPUs (AMD EPYC).", "RPBE single point on a slab in our DFT code, with a search for lower electronic states, 2 runs (93 to 98 atoms): 25 to 47 s each on 16 vCPUs (AMD EPYC, Intel Xeon).", "rev-vdW-DF2 force constants of an adsorbate by finite differences in our DFT code (98 atoms): 624 s on 16 vCPUs (Intel Xeon)."]}